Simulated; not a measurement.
{"property": "adsorption energy", "adsorbate": "pyrrole", "adsorbate_name": "pyrrole", "adsorbate_formula": "C4H5N", "surface": "bare Cu(111)", "series": ["Adsorption of aromatic rings on bare Cu(111), changing the ring", "Adsorption of pyrrole on the close-packed faces of bare metals, changing the metal", "Adsorption of pyrrole on the metals, nitrides and oxides that meet in selective deposition, changing the surface"], "definition": "The energy of the slab with one adsorbate, less those of the relaxed clean slab and the free adsorbate, so that a negative one means binding. It has no zero-point, thermal or spin–orbit term.", "method": "Plane-wave PAW DFT, with a dipole correction and Gaussian smearing of 0.2 eV, extrapolated to none. r²SCAN+rVV10 relaxed the slabs at a cutoff of 570 eV with a shifted 2×2 mesh, and their energies are single points with a shifted 4×4 mesh. rev-vdW-DF2 and vdW-DF2 each relaxed the lowest structure and its references again, with no search of its own (so a looser form may be lower in it) and with the slab scaled to its own lattice, at 510 eV (570 for vdW-DF2). The free adsorbate is in a box, at Γ with 0.01 eV of smearing, relaxed from a conformer that the learned potential OrbMol chose. The DFT code's cutoffs are the middle of a smooth edge, and its single points have its search for lower electronic states. The slab's runs have no spin.", "slab": "The slab was cut from the bulk crystal, with 4 atomic layers. The lowest 2 are held at the bulk's places. Its cell has 64 Cu, and one adsorbate on one side, which is 1.14 per nm².", "search": "The learned potential PET-MAD with D3 and another learned potential proposed poses from 240 starts and 56 further moves. DFT took a few steps in 10 trials, and went on to relax 2. The search was for the whole molecule, and didn't look for its reactions, whose products may lie much lower. Starts were put in contact, so a barrier may lie between the gas and a structure here.", "known_errors": "Against 16 measured energies of NH₃ and small organic molecules on Cu, Ag, Au and Pt, r²SCAN+rVV10 failed our check. It missed them by 0.22 eV on average (31% of their mean), always binding too strongly, and changes between like cases by 0.22 eV (42%). The other methods' errors in the energies were 11% in rev-vdW-DF2, 34% in vdW-DF2 and 55% in RPBE (4 cases). Against the RPA on its own structures, on Cu, Ru, Mo and TiN, r²SCAN+rVV10 bound molecules more strongly by 0.42 eV on average (44%, in 38 cases), and atoms and radicals by 0.45 eV (12%, in 17). rev-vdW-DF2 did so by 21% and 13%. In 70 random cases, two searches that were at least as thorough as this one differed by over 0.05 eV in five (by up to 1.2 eV, or about 50%), and in a sixth only one of them found a minimum with the molecule whole. So a lower structure is missed in a few per cent or more. In 25 cases, 1.3 to 2 times the area moved the energy by 0.02 eV on average (1%), and 0.19 at most. On ten metallic faces two more held layers moved CO's and O's energies by 0.06 eV on average (2%), and by 0.13 at most.", "adsorption_energy_eV": {"r²SCAN+rVV10": -0.89, "rev-vdW-DF2": -0.67, "vdW-DF2": -0.47}, "agreement": "The 3 functionals agree on the sign. They span 0.42 eV, or 47% of r²SCAN+rVV10's value.", "log10_of_the_desorption_rate_per_s": {"about": "Only an estimate, which takes the binding energy for the barrier. Its prefactor of 1e16 per second is assumed, and could be off by two or three powers of ten. Each 0.1 eV of error in the energy is about another, and r²SCAN+rVV10 mostly binds too strongly, so the true rate is probably higher, and may lie outside the range. A reaction may come first.", "150 °C": {"r²SCAN+rVV10": 5, "range_over_the_functionals": [5, 10]}, "300 °C": {"r²SCAN+rVV10": 8, "range_over_the_functionals": [8, 12]}}, "in_r²SCAN+rVV10": {"geometry": {"about": "A bond here is a distance within 0.4 Å of the sum of two covalent radii, or 0.3 Å with H, and a partial one within about 0.7 Å.", "binding": "Its C is near enough to the surface's Cu for a long or partial bond.", "bonds_to_the_surface": {"adsorbate C (which had bonds to 2 C and 1 H) to surface Cu": {"ang": [2.5], "bond_index_ICOBI": [0.07]}}, "height_of_its_lowest_C_over_the_outermost_Cu_ang": 2.54, "its_most_changed_bonds_free_and_adsorbed_ang": {"C–C": [[1.418, 1.431], [1.375, 1.387], [1.374, 1.385]]}, "angles_free_and_adsorbed_deg": {"at its bonded C": [[107.4, 125.6, 126.9], [106.9, 125.8, 126.7]]}, "largest_move_in_the_slab_but_for_H_ang": {"Cu": 0.09}, "shortest_distance_to_its_periodic_images_ang": 5.88}, "parts_of_the_energy_eV": {"straining_the_slab": 0.05, "straining_the_adsorbate": 0.04, "between_its_periodic_images_without_the_slab": 0.0, "joining_the_two_in_those_shapes": -0.98}, "rVV10's_term_within_the_whole_eV": -0.44, "bader_charges_e": {"net_on_the_adsorbate's_atoms": 0.11, "at_its_closest_bonds_before_and_after": {"adsorbate C (which had bonds to 2 C and 1 H)": [-0.02, -0.07], "surface Cu": [-0.03, 0.07]}}, "dipole_of_the_free_adsorbate_debye": 1.89, "work_function_clean_and_covered_eV": [4.93, 3.85], "d_band_centre_of_the_clean_site_from_the_fermi_level_eV": {"Cu": -2.61}, "structure": {"about": "In Å, from the slab's nearest atom, with z along the outward normal.", "cell_ang": [[10.07, 0.0, 0.0], [-5.035, 8.721, 0.0], [0.0, 0.0, 27.0]], "adsorbate": ["C 0.43 1.80 2.46", "C -0.05 0.45 2.46", "C 1.06 -0.37 2.60", "N 2.16 0.43 2.70", "C 1.81 1.75 2.59", "H -0.17 2.70 2.47", "H -1.08 0.13 2.49", "H 1.13 -1.44 2.67", "H 3.11 0.09 2.66", "H 2.54 2.53 2.67"], "nearest_atoms_of_the_slab": ["Cu 0.00 0.00 0.00", "Cu 1.27 2.21 -0.01", "Cu -1.27 2.21 -0.11", "Cu 2.57 0.00 -0.13", "Cu 1.28 -2.18 -0.10", "Cu -2.53 0.01 -0.10", "Cu 3.80 2.20 -0.10", "Cu 0.01 4.40 -0.10", "Cu 2.53 4.39 -0.09", "Cu 5.05 0.01 -0.08", "Cu -1.26 -2.18 -0.09", "Cu 3.80 -2.17 -0.08", "Cu -2.51 4.38 -0.08"]}}, "as_the_other_functionals_relaxed_it": {"rev-vdW-DF2": {"lattice_longer_by_percent": 1.3, "distance_from_its_C_to_Cu_ang": 2.65}, "vdW-DF2": {"lattice_longer_by_percent": 5.4, "binding": "No atom of it is within bonding distance of the surface, and it has no ordinary hydrogen bond.", "distance_from_its_C_to_Cu_ang": 3.31}}, "orbital_levels_from_the_vacuum_eV": {"about": "An empty level within 1.2 eV of the vacuum is left out.", "r²SCAN+rVV10": {"free_adsorbate": {"highest_filled": -5.29}}}, "runs_below": "They are those on the slab with its adsorbate, and any that ran out of memory. The references' had like inputs, and are left out with their warnings. The first steps were stopped after six on purpose, which the DFT code can call a failure.", "run_times": ["relaxations with a learned potential, and not DFT (74 atoms): 29 s on one shared H100.", "search for poses with the learned potential PET-MAD-S 1.6.0 and D3 (74 atoms): 1,511 s on 16 vCPUs (AMD EPYC).", "r²SCAN+rVV10 first steps from several poses in the DFT code, 3 runs (74 atoms): 434 to 976 s each on 8 vCPUs (AMD EPYC).", "r²SCAN+rVV10 relaxation, 2 runs (74 atoms): 767 to 934 s each on 8 vCPUs (AMD EPYC).", "r²SCAN+rVV10 single point (74 atoms): 616 s on 16 vCPUs (AMD EPYC).", "rev-vdW-DF2 relaxation (74 atoms): 702 s on 8 vCPUs (AMD EPYC).", "rev-vdW-DF2 single point (74 atoms): 85 s on 16 vCPUs (Intel Xeon).", "vdW-DF2 relaxation (74 atoms): 758 s on 8 vCPUs (AMD EPYC).", "vdW-DF2 single point (74 atoms): 121 s on 16 vCPUs (AMD EPYC)."]}